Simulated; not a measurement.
{"formula": "Zn2GeS4", "space_group": "I-42m", "property": "lattice thermal conductivity", "of": {"temperature_K": 600}, "method": {"name": "the phonons' Boltzmann equation with three-phonon, four-phonon and isotope scattering, and wave-like tunnelling between branches, on forces from r²SCAN", "program": "The DFT code, phono3py 4.13 and FourPhonon 1.3, with our own scripts for the force constants", "known_error": "In our test of r²SCAN near 300 K on 44 crystals that are bonded in three dimensions, it lay typically 13% above single crystals' measured values and 50% above polycrystals', and one in ten was off by a factor of 2."}, "notes": ["The crystal is taken as perfectly ordered, and any mixing of its elements on one kind of site, as in a solid solution, would usually lower the conductivity, and greatly if their masses differ widely.", "The conductivity is a mean over directions, for the perfect lattice as it is at 0 K, whether or not that survives to this temperature.", "The force constants were fitted to the forces in 148 randomly displaced supercells, with Born charges found by perturbation theory with r²SCAN.", "The strongest bonds set the cubic forces' share, which says little of a loosely held atom.", "The carriers' medians are weighted by the heat that each mode carries, and that of the free path needn't be the product of the other two. These medians follow whichever modes still carry the heat, so more scattering can raise them.", "Branches are counted from the lowest at each wavevector.", "The phonons' mesh has 1,694 wavevectors, and a listed mode's share of the heat is that of all its equivalent wavevectors together. The modes nearest Γ also stand for the longer waves that the mesh misses, so their shares, and those of the lowest frequencies, depend on the mesh. The four-phonon rates are sampled at random, so the lifetime and share of a mode that is scattered mostly that way can be far off.", "Tunnelling between branches is in the conductivity, and is left out of the shares of the heat and of the medians.", "Wavevectors q are in the reciprocal axes of the conventional cell.", "The remaining notes are on the crystal's structure and ground state.", "The gap in r²SCAN is typically 20 to 30% too narrow, by our tests."], "structure": {"cell": {"a": 5.456, "c": 9.988}, "sites": [["Zn", "4d", 0, 0.5, 0.25], ["Ge", "2a", 0, 0, 0], ["S", "8i", 0.2445, 0.2445, 0.1179]], "relaxed_in": "r²SCAN", "starting_structure": "a calculated one from the Materials Project"}, "values": {"conductivity_W_per_m_K": 5.6, "conductivity_by_axis_W_per_m_K": {"a": 4.6, "b": 4.6, "c": 7.5}, "isotopically_pure_conductivity_W_per_m_K": 5.7, "conductivity_in_100_nm_grains_W_per_m_K": 3.2, "conductivity_by_axis_within_one_100_nm_grain_W_per_m_K": {"a": 2.6, "b": 2.6, "c": 4.4}, "frequency_below_which_heat_is_carried_in_100_nm_grains_cm-1": {"50%": 56, "90%": 88}, "percent_of_heat_by_the_lowest_three_branches_in_100_nm_grains": 92, "lattice_thermal_diffusivity_mm2_per_s": 3.0, "isochoric_heat_capacity_MJ_per_m3_K": 1.89, "heat_carriers": {"median_free_path_nm": 71, "median_speed_km_per_s": 2.7, "median_lifetime_ps": 22, "percent_of_heat_capacity_that_carries_half_the_heat": 0.83}, "frequency_below_which_heat_is_carried_cm-1": {"50%": 47, "90%": 78}, "percent_of_heat_by_frequency_cm-1": {"0 to 20": 9, "20 to 30": 14, "30 to 40": 15, "40 to 50": 16, "50 to 60": 14, "60 to 70": 13, "70 to 80": 10, "80 to 90": 4, "90 to 100": 2, "over 100": 3}, "percent_of_heat_by_branch": {"1": 35, "2": 27, "3": 33, "4": 1, "5": 1, "6": 1, "7 to 21": 2}, "modes_that_carry_the_most_heat": [{"branch": 3, "at": "q = (1/11, 0, 1/7)", "equivalent_wavevectors": 8, "frequency_cm-1": 37, "speed_km_per_s": 4.9, "lifetime_ps": 43, "percent_of_heat": 3.9}, {"branch": 3, "at": "q = (1/11, 0, 0)", "equivalent_wavevectors": 4, "frequency_cm-1": 24, "speed_km_per_s": 4.2, "lifetime_ps": 91, "percent_of_heat": 3.9}, {"branch": 3, "at": "q = (0, 0, 1/7)", "equivalent_wavevectors": 2, "frequency_cm-1": 22, "speed_km_per_s": 4.5, "lifetime_ps": 140, "percent_of_heat": 2.7}, {"branch": 3, "at": "q = (1/11, 1/11, 1/7)", "equivalent_wavevectors": 8, "frequency_cm-1": 47, "speed_km_per_s": 4.9, "lifetime_ps": 29, "percent_of_heat": 2.3}, {"branch": 1, "at": "q = (1/11, 0, 1/7)", "equivalent_wavevectors": 8, "frequency_cm-1": 15, "speed_km_per_s": 2.1, "lifetime_ps": 120, "percent_of_heat": 2.0}, {"branch": 1, "at": "q = (1/11, 0, 0)", "equivalent_wavevectors": 4, "frequency_cm-1": 15, "speed_km_per_s": 2.7, "lifetime_ps": 110, "percent_of_heat": 1.9}, {"branch": 3, "at": "q = (1/11, 1/11, 0)", "equivalent_wavevectors": 4, "frequency_cm-1": 35, "speed_km_per_s": 4.3, "lifetime_ps": 53, "percent_of_heat": 1.9}, {"branch": 3, "at": "q = (1/11, 0, 2/7)", "equivalent_wavevectors": 8, "frequency_cm-1": 54, "speed_km_per_s": 4.7, "lifetime_ps": 28, "percent_of_heat": 1.8}], "heat_capacity_weighted_anharmonic_linewidth_percent_of_frequency": 3.2, "cubic_forces_at_classical_thermal_displacements_percent_of_harmonic": 25, "four_phonon_percent_of_heat_carrying_phonons_scattering": 18, "tunnelling_percent_of_conductivity": 2}, "ground_state": {"method": "r²SCAN", "program": "dft", "energy_above_hull_meV_per_atom": 7, "magnetic_order": "none"}, "notes_on_the_results": {"notes": ["The conductivity would be 24% higher without four-phonon scattering, and 1% lower in the relaxation-time approximation.", "Our own correction for the longest sound waves, which phono3py's mesh samples poorly, gives 11% of the conductivity.", "The grains' walls are taken to scatter every phonon. The conductivity in grains includes 0.13 W/(m K) of tunnelling, which was calculated again with the walls' scattering added to the modes' widths. The values by axis within one grain include tunnelling.", "By the fitted force constants, the lowest optical mode at Γ is 103 cm⁻¹, moving the atoms mostly along c, with 90% of its kinetic energy on Zn; and the lowest mode of the waves that double the cell, at q = (1/2, 0, 1/2), is 57 cm⁻¹, with 44% of its kinetic energy on Zn, 31% on S and 25% on Ge. A mode can be low because its atoms are heavy, so these shares needn't show which atom is held most loosely.", "A separate calculation of its harmonic spectrum, by frozen waves, found no imaginary mode at its own wavevectors."]}, "run_times": {"this_property": ["Drawing of randomly displaced supercells: 1 s on 4 vCPUs (AMD EPYC).", "r²SCAN single point, 46 runs: from 6 s (35 atoms, 12 k-points) to 12 s (35 atoms, 24 k-points) on 16 vCPUs (AMD EPYC), summing to 6.2 min.", "r²SCAN single point, 106 runs: from 7 s (21 atoms, 12 k-points) to 18 s (28 atoms, 12 k-points) on 4 vCPUs (AMD EPYC), summing to 25 min.", "r²SCAN DFPT permittivity and Born charges with their ground state (7 atoms, 5×5×5 k-mesh, further k-points of its own for the field's response): 35 s on 4 vCPUs (Intel Xeon Platinum 8259CL).", "phono3py and FourPhonon, phonon Boltzmann transport with three-phonon scattering and randomly sampled four-phonon processes, after a fit of force constants to given forces (7 atoms, 1,694 three-phonon q-points): 4.7 min on 16 vCPUs (Intel Xeon).", "Together these used 4.6 vCPU-hours."]}}